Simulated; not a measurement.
{"formula": "K3Pr2PmO6", "space_group": "C2/m", "property": "refractive index and optical absorption", "method": {"name": "r²SCAN by independent particles, moved to HSE06's gap, without excitons, local fields, phonons or spin–orbit coupling", "program": "our DFT code", "known_error": "We have no test with 4f electrons held in the core, and in our tests on 54 other crystals with direct gaps over 1.2 eV, it missed the refractive index measured below the gap by 3% on average."}, "notes": ["The 4f electrons of Pr and Pm are held in the core, so every transition from or to them is missing, and the real crystal can absorb light below these onsets.", "Coordinates of k are in the reciprocal axes of the conventional cell.", "The remaining notes are on the crystal's structure and ground state.", "Pr and Pm are calculated as trivalent, with their 4f electrons held in the core, so those moments and levels are left out. Their PAW files are pslibrary's, regenerated with an added f projector that was set by agreement with VASP.", "Pr's filled 4f level can really lie above the anions' bands, and narrow the gap greatly.", "The gap in r²SCAN is usually too narrow, unless a real 4f level lies inside it."], "values": {"refractive_index_at_long_wavelengths": 1.84, "electronic_permittivity": 3.39, "refractive_index_at_589_nm": 1.88, "refractive_index_at_589_nm_by_polarisation": {"perpendicular to the ab plane": 1.81, "along a": 1.91, "along b": 1.91}, "birefringence_at_long_wavelengths": 0.093, "birefringence_at_589_nm": 0.101, "abbe_number": 36, "onset_of_direct_absorption_at_1_per_μm_eV": 5.18, "onset_above_band_gap_eV": 0.07, "onset_of_direct_absorption_at_10_per_μm_eV": 5.42, "direct_absorption_at_589_nm_per_μm": 0, "efficiency_of_an_ideal_solar_cell_0.5_μm_thick_by_direct_absorption_percent": 0.0}, "structure": {"cell": {"a": 6.302, "b": 10.917, "c": 6.59, "beta": 108.58}, "sites": [["K", "2a", 0, 0, 0], ["K", "4g", 0, 0.3347, 0], ["Pr", "4h", 0, 0.1667, 0.5], ["Pm", "2d", 0, 0.5, 0.5], ["O", "4i", 0.2359, 0, 0.6935], ["O", "8j", 0.2289, 0.3357, 0.6939]], "relaxed_in": "r²SCAN", "starting_structure": "a calculated one from the Alexandria database"}, "ground_state": {"method": "r²SCAN", "program": "our DFT code", "energy_above_hull_meV_per_atom": 1, "magnetic_order_without_4f_moments": "none"}, "notes_on_the_results": {"notes": ["Every transition is moved up by 1.04 eV, which makes the least direct gap 5.17 eV, as in HSE06. The band gap in HSE06 is 5.11 eV, and without phonons nothing is absorbed between the two.", "The transition across r²SCAN's least direct gap, at the zone-boundary point k = (0, 1, 0), is weak: its Kane energy 2|p|²/m is 0.99 eV, as a mean over polarisations. The first transition at that point whose mean Kane energy is 1 eV or more lies 2.83 eV higher.", "Some polarisation reaches 1 per μm at 5.17 eV, and at 5.25 eV all of them do, a spread of 0.08 eV. The first polarisation lies along b and the last perpendicular to the ab plane, 90° apart.", "Up to 12 eV, the mean ε₂, smoothed by 0.1 eV, has peaks of 2.8 at 6.5 eV, 4.1 at 7.9 eV and 4.5 at 10.1 eV.", "The onsets share the error of HSE06's gap. In our tests on crystals other than halides to which it gave 4 to 6 eV, HSE06 missed 14 measured band gaps by 0.4 eV on average, nearly always too narrow, and 28 edges of absorption by as much, either way."]}, "run_times": {"this_property": ["Our DFT code, HSE06 single point with band energies (12 atoms, 3×3×3 k-mesh, bands at 6 k-points): 93 s on 16 vCPUs (Intel Xeon).", "Our DFT code, r²SCAN single point with independent-particle optics, 2 runs (12 atoms, 100 k-points): 38 s (1 k-point for the optics, 39 empty bands) and 31 min (59 empty bands, k·p interpolation between the k-points) on 4 vCPUs (Intel Xeon).", "Together these used 2.5 vCPU-hours."]}}